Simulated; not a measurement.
{"formula": "Na2Tl3InBr6", "space_group": "C2/m", "property": "effective masses", "method": {"name": "r²SCAN+rVV10 without spin–orbit coupling or phonons, as the bare bands' conductivity masses, averaged over each edge's carriers at 300 K", "program": "The DFT code and BoltzTraP2 26.3.1", "known_error": "In our tests against HSE06 with spin–orbit coupling, r²SCAN's mean masses were 8% off for the electrons of 12 semiconductors and 13% off for the holes of nine, which were mostly too light."}, "notes": ["A carrier's mass is the harmonic mean over directions.", "The distance to the next band is the least at one k-point, among the states within 0.1 eV of the edge.", "Spin–orbit coupling on its heavy atoms can change the masses markedly.", "Coordinates of k are in the reciprocal axes of the conventional cell.", "The remaining notes are on the crystal's structure and ground state.", "Without spin–orbit coupling, the gap in r²SCAN+rVV10 of a halide of Tl or Pb is typically about 10% too narrow.", "With spin–orbit coupling a gap in r²SCAN+rVV10 is usually too narrow, so it needn't be nearer the real one than the gap without."], "structure": {"cell": {"a": 19.611, "b": 4.432, "c": 9.134, "beta": 103.24}, "sites": [["Na", "4i", 0.3269, 0, 0.1591], ["Tl", "2a", 0, 0, 0], ["Tl", "4i", 0.3388, 0, 0.669], ["In", "2c", 0, 0, 0.5], ["Br", "4i", 0.1733, 0, 0.6124], ["Br", "4i", 0.1736, 0, 0.069], ["Br", "4i", 0.4805, 0, 0.2427]], "relaxed_in": "r²SCAN+rVV10", "starting_structure": "a calculated one from the Alexandria database"}, "values": {"electron_mass_mₑ": 0.4, "electron_masses_by_direction_mₑ": {"at 4° from c": 0.37, "along b": 0.38, "at 4° from the normal to the bc plane": 0.48}, "electron_density_of_states_mass_mₑ": 0.62, "effective_density_of_conduction_states_at_300_K_per_cm3": 1.2e+19, "conduction_bottom_at": "zone-boundary point k = (0.5, 0.5, 0)", "distance_to_the_next_conduction_band_eV": 0.25, "hole_mass_mₑ": 0.51, "hole_masses_by_direction_mₑ": {"along c": 0.33, "along b": 0.35, "normal to the bc plane": 37}, "hole_density_of_states_mass_mₑ": 1.0, "effective_density_of_valence_states_at_300_K_per_cm3": 2.6e+19, "valence_top_at": "Γ", "distance_to_the_next_valence_band_eV": 1.09}, "ground_state": {"method": "r²SCAN+rVV10", "program": "dft", "energy_above_hull_meV_per_atom": 41, "magnetic_order": "none"}, "run_times": {"this_property": ["r²SCAN+rVV10 single point with band energies, 6 runs (12 atoms, 24 k-points): from 4 s (bands at 50 k-points) to 18 s (bands at 250 k-points) on 16 vCPUs, summing to 64 s.", "BoltzTraP2, band interpolation and Boltzmann transport (12 atoms, 3 bands, 791 irreducible k-points): 44 s on 4 vCPUs (AMD EPYC).", "Together these used 20 vCPU-minutes."]}}